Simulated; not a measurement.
{"material": "amorphous SiO₂/largely crystalline HfO₂ with an oxide layer of Ti, at 3.6×10¹⁴ cations/cm²", "family": "thinner and thicker dipole layers between amorphous silica and largely crystalline hafnia", "design": {"dopant": "Ti", "codopant": null, "share": 50, "cations": 4}, "added_cations_1e14_per_cm2": {"Ti": 3.63}, "method": "Learned potentials made this structure. NEP89 quenched the two films, and PET-MAD relaxed them, and then, with every mass set to 25 u, melted the middle of the stack at 5000 K, held it at 3200 K for 4.5 ps, cooled it to 1400 K in 9 ps and then to 100 K, and relaxed it. r²SCAN at 500 eV (PAW, Γ point, dipole correction) then relaxed it for up to 12 steps, towards 0.12 eV/Å. Atoms tagged 0 stayed where the potentials put them, and those tagged 2 moved as one body. The undoped stacks' and crystalline oxides' values were calculated beforehand in the DFT code, with the same PAW files. A threshold shift is the vacuum step of a blank, which is the same stack with a layer of HfO₂, less this stack's. The blank's layer has as many cations as this one. What HSE06 adds to the blank is taken from a blank with eight. No cell was tested for whether bonds still join the silica to the hafnia.", "check_against_measurements": "At this dose the method failed its check. With La, Al and Y, mean shifts from the blank were 0.165 V off, where predicting no shift gives 0.166, though the three came out in the measured order. From the stack with no layer, which wasn't the check's zero, they were 0.05 V off. The measured values were interpolated or scaled from other doses, and the other elements and quantities are unchecked at this one. Measured with Ti alone, in other stacks: about +0.25 V for 1 nm of its oxide (Maeng et al., Applied Physics Letters 96, 082905, 2010).", "limits": "There is no silicon channel, gate metal or fixed charge, and the layer was put at the interface by hand. The potentials have no explicit long-range electrostatics. PET-MAD's energies favour large dipoles more than r²SCAN's do, so it probably exaggerates differences between layers. The slab's free faces can set its gap. The melt's height is fixed by an assumed volume for each oxide, which the added thickness mostly repeats.", "note": "This is one small glass. Its step scatters from glass to glass by 0.6 to 1.2 V, depending on the layer, so only the mean of many is a prediction. A state's shares are as the DFT code divides it among the atoms, and another division would give other shares.", "zero_of_the_shifts": "The blank only adds HfO₂ to HfO₂, which should shift nothing, yet its vacuum step lies 0.21 ± 0.05 V from that of the stack with no layer, for an unknown cause. So the zero of these shifts is unsure by about that much, and those from the blank were mostly more negative than the measured ones. This layer's mean shift is negative from the blank and positive from the stack with no layer, so the calculation doesn't show which way it moves a threshold.", "threshold_shift_of_all_cells_V": {"mean": -0.083, "standard_error": 0.065, "cells": 126, "mean_from_the_stack_with_no_layer": 0.122}, "r2SCAN": {"vacuum_step_hafnia_less_silica_eV": -0.808, "slab_gap_eV": 2.635, "highest_filled_state_shares": {"O": 0.95, "Si": 0.0, "Hf": 0.05, "Ti": 0.0}, "lowest_empty_state_shares": {"O": 0.2, "Si": 0.01, "Hf": 0.02, "Ti": 0.78}, "threshold_shift_V": -0.979, "largest_force_left_eV_per_angstrom": 0.657, "dopants": {"Ti": {"effective_coordination_number": 4.16, "oxygen_bond_angstrom": 1.866, "share_of_its_oxygens_on_Si": 0.33, "share_of_its_oxygens_on_Hf": 0.8}}, "Si_O_Si_bridges": 42, "oxygens_on_one_Si": 12, "O_O_bonds": 0}, "structure_from_the_learned_potentials": {"cell_angstrom": [10.5, 10.5, 28.0], "elements": "O O O O O Si Si O Si Si Si Si O O O O O O Si O O O Si O Si Si O Si Si O O O O O O Si O O O O Si O O O O Si Si Si O O O Si Si Si O O O O O O O Si O O O Si O O Si Si O O Hf O O O Hf Hf O O O O Hf O O Hf O O Hf O Hf O O O Hf O O O O O Hf Hf O O O O O O O Hf O O O O O O O Hf Hf Hf Hf O O O O O Hf O O Hf Hf O O Hf Hf O O Hf Hf O Hf Hf O O O O Ti Ti O Ti Ti O O O O O", "tags": "000111011101001011000011101100111010001100010100101011000010011110001111122112112121112111222211122221122222211211121122211122222212112112111221111111111111", "positions_angstrom": [[0.65, 7.372, 8.769], [7.923, 1.244, 8.998], [8.606, 9.774, 5.984], [0.662, 1.806, 11.006], [2.418, 0.087, 11.613], [7.619, 6.771, 10.2], [7.054, 9.508, 6.427], [6.281, 7.355, 10.966], [7.995, 2.825, 9.295], [5.09, 6.545, 11.754], [3.577, 5.791, 7.36], [2.397, 0.547, 13.178], [9.646, 9.429, 8.292], [1.666, 3.479, 5.432], [8.919, 7.73, 10.269], [0.365, 2.667, 7.531], [10.275, 4.107, 12.541], [1.126, 5.791, 10.862], [6.63, 6.561, 7.162], [2.725, 1.775, 7.054], [2.504, 6.864, 6.76], [7.392, 6.573, 8.607], [3.38, 3.213, 12.528], [9.064, 3.058, 10.478], [6.735, 4.145, 11.207], [6.426, 0.661, 8.735], [5.809, 0.722, 10.248], [9.997, 2.648, 11.74], [10.016, 9.482, 6.724], [9.395, 3.806, 5.66], [9.514, 1.62, 12.888], [7.859, 5.347, 11.002], [3.678, 10.495, 14.042], [0.58, 0.2, 6.541], [4.416, 2.142, 11.935], [1.262, 1.297, 7.544], [8.175, 3.65, 7.973], [7.003, 2.709, 5.733], [6.55, 3.474, 9.746], [3.674, 6.615, 10.953], [0.353, 3.848, 6.384], [1.536, 0.612, 8.972], [5.041, 6.431, 7.451], [2.284, 2.197, 13.29], [3.737, 4.37, 6.614], [7.74, 1.698, 15.732], [5.783, 1.675, 6.043], [3.136, 2.977, 6.049], [8.931, 9.296, 12.816], [4.432, 2.27, 5.316], [4.682, 9.431, 16.136], [7.929, 3.869, 6.386], [2.663, 5.463, 10.405], [1.226, 0.356, 10.529], [6.676, 9.743, 8.0], [6.801, 7.912, 6.258], [5.627, 1.62, 7.677], [6.175, 0.134, 5.601], [4.837, 6.933, 13.285], [0.434, 5.36, 7.001], [0.163, 8.031, 6.307], [10.149, 8.466, 9.498], [0.346, 9.481, 10.57], [5.452, 4.943, 11.736], [1.112, 10.465, 13.997], [0.928, 6.899, 7.214], [2.892, 5.455, 8.791], [7.207, 5.324, 6.276], [5.862, 1.458, 11.727], [0.542, 5.618, 12.37], [2.884, 4.051, 11.221], [3.732, 4.066, 13.857], [2.571, 3.339, 15.739], [1.533, 0.174, 20.672], [10.278, 8.279, 22.682], [0.976, 6.393, 16.815], [0.02, 8.078, 17.016], [3.281, 1.59, 21.155], [8.13, 0.388, 14.854], [8.714, 1.671, 17.028], [6.782, 0.221, 22.626], [10.269, 4.32, 18.936], [10.279, 6.839, 21.158], [9.925, 8.638, 15.125], [8.842, 4.407, 16.895], [8.744, 5.658, 18.53], [5.029, 7.954, 20.868], [6.222, 1.255, 16.119], [4.942, 1.828, 17.926], [2.663, 7.921, 14.928], [5.03, 9.427, 22.256], [8.541, 5.425, 20.672], [3.28, 0.221, 22.628], [8.527, 7.951, 20.87], [3.384, 6.13, 14.436], [3.27, 1.237, 18.934], [10.329, 6.868, 19.018], [6.776, 8.28, 22.684], [5.03, 2.705, 20.864], [6.781, 5.47, 22.627], [5.03, 4.176, 22.255], [8.395, 0.253, 18.576], [1.858, 9.278, 17.135], [10.283, 5.47, 22.632], [3.28, 5.472, 22.63], [3.281, 8.281, 22.682], [8.541, 0.174, 20.672], [1.532, 5.424, 20.672], [10.282, 0.219, 22.63], [10.424, 2.936, 17.482], [7.238, 9.403, 17.69], [8.53, 2.702, 20.87], [5.186, 3.732, 18.087], [1.179, 1.437, 16.867], [10.265, 1.505, 19.047], [1.529, 7.952, 20.871], [0.432, 3.552, 15.46], [9.18, 4.4, 14.939], [3.278, 6.841, 21.157], [6.778, 6.841, 21.158], [1.53, 9.426, 22.257], [8.611, 7.174, 17.086], [6.74, 1.393, 18.981], [3.455, 5.117, 16.143], [5.035, 0.178, 20.671], [10.282, 3.029, 22.679], [8.53, 9.425, 22.257], [6.778, 3.031, 22.681], [1.533, 2.702, 20.868], [1.532, 4.175, 22.257], [1.434, 0.312, 18.438], [3.282, 3.03, 22.681], [6.845, 6.298, 19.027], [5.027, 5.648, 18.356], [6.779, 1.592, 21.156], [3.793, 1.966, 16.28], [10.109, 9.593, 18.305], [8.534, 4.176, 22.256], [1.496, 5.508, 18.514], [1.698, 5.667, 13.486], [5.911, 10.216, 14.697], [10.282, 1.589, 21.155], [5.031, 5.426, 20.67], [1.886, 3.751, 17.672], [10.013, 6.798, 12.729], [7.829, 3.017, 14.84], [9.679, 0.014, 13.802], [2.972, 9.476, 15.598], [6.891, 2.743, 12.055], [6.954, 7.934, 16.649], [8.925, 7.721, 13.896], [6.124, 0.353, 12.85], [7.018, 8.515, 14.869], [3.273, 6.42, 18.974], [8.32, 6.107, 14.534], [5.598, 6.776, 16.795]]}, "structure_after_r2SCAN": {"cell_angstrom": [10.5, 10.5, 28.0], "elements": "O O O O O Si Si O Si Si Si Si O O O O O O Si O O O Si O Si Si O Si Si O O O O O O Si O O O O Si O O O O Si Si Si O O O Si Si Si O O O O O O O Si O O O Si O O Si Si O O Hf O O O Hf Hf O O O O Hf O O Hf O O Hf O Hf O O O Hf O O O O O Hf Hf O O O O O O O Hf O O O O O O O Hf Hf Hf Hf O O O O O Hf O O Hf Hf O O Hf Hf O O Hf Hf O Hf Hf O O O O Ti Ti O Ti Ti O O O O O", "tags": "000111011101001011000011101100111010001100010100101011000010011110001111122112112121112111222211122221122222211211121122211122222212112112111221111111111111", "positions_angstrom": [[0.65, 7.372, 8.769], [7.923, 1.244, 8.998], [8.606, 9.774, 5.984], [0.705, 1.825, 10.966], [2.455, 0.144, 11.57], [7.654, 6.755, 10.191], [7.054, 9.508, 6.427], [6.345, 7.393, 10.936], [7.978, 2.828, 9.283], [5.116, 6.612, 11.687], [3.577, 5.791, 7.36], [2.31, 0.641, 13.116], [9.646, 9.429, 8.292], [1.666, 3.479, 5.432], [8.98, 7.674, 10.282], [0.365, 2.667, 7.531], [10.359, 4.034, 12.455], [1.177, 5.954, 11.04], [6.63, 6.561, 7.162], [2.725, 1.775, 7.054], [2.504, 6.864, 6.76], [7.392, 6.573, 8.607], [3.427, 3.321, 12.536], [9.077, 3.08, 10.417], [6.691, 4.156, 11.145], [6.426, 0.661, 8.735], [5.734, 0.73, 10.188], [10.0, 2.627, 11.662], [10.016, 9.482, 6.724], [9.395, 3.806, 5.66], [9.399, 1.52, 12.666], [7.862, 5.322, 10.981], [3.554, 10.512, 13.98], [0.58, 0.2, 6.541], [4.353, 2.191, 11.871], [1.262, 1.297, 7.544], [8.175, 3.65, 7.973], [7.003, 2.709, 5.733], [6.523, 3.496, 9.681], [3.726, 6.713, 10.851], [0.353, 3.848, 6.384], [1.536, 0.612, 8.972], [5.041, 6.431, 7.451], [2.279, 2.309, 13.293], [3.737, 4.37, 6.614], [7.538, 1.848, 15.326], [5.783, 1.675, 6.043], [3.136, 2.977, 6.049], [8.735, 9.127, 12.655], [4.432, 2.27, 5.316], [4.559, 9.451, 16.072], [7.929, 3.869, 6.386], [2.664, 5.56, 10.423], [1.239, 0.362, 10.517], [6.676, 9.743, 8.0], [6.801, 7.912, 6.258], [5.627, 1.62, 7.677], [6.175, 0.134, 5.601], [4.867, 7.029, 13.198], [0.434, 5.36, 7.001], [0.163, 8.031, 6.307], [10.162, 8.467, 9.501], [0.358, 9.485, 10.576], [5.438, 4.997, 11.66], [0.965, 10.531, 13.789], [0.928, 6.899, 7.214], [2.892, 5.455, 8.791], [7.207, 5.324, 6.276], [5.776, 1.478, 11.647], [0.674, 5.523, 12.546], [2.89, 4.148, 11.234], [3.928, 4.113, 13.854], [2.236, 3.393, 15.524], [1.194, 0.402, 20.273], [9.938, 8.507, 22.283], [0.708, 6.543, 16.47], [-0.218, 8.237, 16.786], [2.941, 1.818, 20.757], [7.969, 0.454, 14.601], [8.417, 1.851, 16.683], [6.443, 0.449, 22.228], [9.9, 4.526, 18.565], [9.939, 7.067, 20.76], [9.702, 8.808, 14.926], [8.496, 4.621, 16.497], [8.398, 5.838, 18.128], [4.69, 8.182, 20.47], [6.008, 1.439, 15.741], [4.682, 1.955, 17.638], [2.637, 7.869, 14.797], [4.691, 9.655, 21.858], [8.202, 5.653, 20.274], [2.94, 0.449, 22.23], [8.187, 8.179, 20.472], [3.662, 6.146, 14.559], [2.94, 1.452, 18.585], [9.988, 7.058, 18.627], [6.437, 8.508, 22.286], [4.69, 2.933, 20.466], [6.442, 5.698, 22.229], [4.691, 4.404, 21.857], [8.109, 0.429, 18.212], [1.625, 9.41, 16.894], [9.943, 5.698, 22.233], [2.941, 5.7, 22.231], [2.941, 8.509, 22.284], [8.202, 0.402, 20.274], [1.193, 5.652, 20.274], [9.943, 0.447, 22.231], [10.05, 3.144, 17.114], [6.945, 9.489, 17.488], [8.191, 2.93, 20.471], [5.002, 3.836, 17.834], [0.884, 1.64, 16.449], [9.96, 1.712, 18.663], [1.19, 8.18, 20.473], [0.124, 3.785, 15.192], [8.918, 4.689, 14.539], [2.939, 7.069, 20.759], [6.438, 7.069, 20.76], [1.191, 9.654, 21.859], [8.342, 7.32, 16.658], [6.473, 1.564, 18.619], [3.234, 5.089, 16.229], [4.695, 0.406, 20.273], [9.942, 3.257, 22.281], [8.191, 9.653, 21.859], [6.439, 3.259, 22.282], [1.193, 2.93, 20.47], [1.193, 4.403, 21.858], [1.136, 0.551, 18.062], [2.943, 3.258, 22.283], [6.457, 6.621, 18.418], [4.604, 5.729, 17.884], [6.44, 1.82, 20.758], [3.519, 2.052, 16.018], [9.833, 9.802, 17.977], [8.194, 4.404, 21.858], [1.198, 5.635, 18.145], [1.897, 5.488, 13.58], [5.733, 10.27, 14.561], [9.942, 1.817, 20.757], [4.692, 5.654, 20.272], [1.521, 3.816, 17.448], [9.986, 6.412, 13.245], [7.746, 3.133, 14.414], [9.52, -0.07, 13.604], [2.867, 9.428, 15.473], [6.827, 2.731, 11.952], [6.585, 7.984, 16.536], [8.638, 7.711, 13.851], [5.997, 0.327, 12.719], [6.852, 8.602, 14.803], [2.941, 6.613, 18.595], [7.646, 6.197, 14.134], [5.129, 6.768, 16.179]]}, "run_times": ["melt and quench of 2 cells with the learned potential PET-MAD, 64 runs (156 atoms): 2,020 to 5,730 s each on 4 vCPUs (AMD EPYC, Intel Xeon).", "r²SCAN relaxation, 128 runs (156 atoms): 102 to 724 s each on 16 vCPUs (AMD EPYC, Intel Xeon).", "HSE06 single point, 4 runs (156 atoms): 364 to 575 s each on 16 vCPUs (AMD EPYC)."]}